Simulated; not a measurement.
{"formula": "Cr2S3", "space_group": "P-3", "property": "relaxed structure and formation energy", "method": {"name": "r²SCAN", "program": "dft", "known_error": "On compounds other than oxides and halides in our tests, it missed measured formation enthalpies by 0.06 eV per atom and volumes by 1.6% on average. Its competing phases and elements may have used any of our builds. Put on one zero, their energies agreed within 0.13 meV per atom in nine of ten, but about one magnetic run in fifty ended in another state."}, "notes": ["A learned potential took the relaxation's first steps, and DFT finished it. No distortion of lower symmetry was looked for, except any that an order of spins or orbitals brings, so the crystal may be unstable against one.", "The hull is built from a list of measured and predicted phases of these elements, in the same method. Most of those were relaxed by a learned potential and then loosely by DFT, which in a few left the potential's cell as it was.", "In our tests the cohesive energies of 22 transition metals missed by 0.4 eV per atom on average, and a compound carries its elements' errors in proportion.", "A label such as Cr1 counts that element's sites, in the structure's order.", "The formation energy is relative to antiferromagnetic bcc Cr and orthorhombic S₈.", "r²SCAN can choose the wrong magnetic order, or give one to a crystal that really has none."], "caution": "Some of these results are doubtful; see the notes after them.", "structure": {"cell": {"a": 5.953, "c": 11.266}, "sites": [["Cr", "1a", 0, 0, 0], ["Cr", "1b", 0, 0, 0.5], ["Cr", "2d", "1/3", "2/3", 0.0092], ["Cr", "2d", "1/3", "2/3", 0.4838], ["Cr", "2d", "1/3", "2/3", 0.753], ["S", "6g", 0.0119, 0.3409, 0.8805], ["S", "6g", 0.0197, 0.6747, 0.6191]], "relaxed_in": "r²SCAN", "before_relaxation": {"source": "a calculated one from the Materials Project", "space_group": "P3", "cell": {"a": 5.954, "c": 10.943}, "sites": [["Cr", "1a", 0, 0, 0], ["Cr", "1a", 0, 0, 0.2469], ["Cr", "1a", 0, 0, 0.5161], ["Cr", "1b", "1/3", "2/3", 0.0098], ["Cr", "1b", "1/3", "2/3", 0.4997], ["Cr", "1b", "1/3", "2/3", 0.756], ["Cr", "1c", "2/3", "1/3", 0.0045], ["Cr", "1c", "2/3", "1/3", 0.5003], ["S", "3d", 0.0022, 0.6596, 0.6284], ["S", "3d", 0.0041, 0.3409, 0.8846], ["S", "3d", 0.3238, 0.004, 0.3827], ["S", "3d", 0.3309, 0.3271, 0.1254]]}}, "values": {"formation_energy_eV_per_atom": -1.043, "energy_above_hull_meV_per_atom": 0, "cohesive_energy_eV_per_atom": 4.21, "band_gap_eV": 0.83, "gap_is_direct": true, "least_direct_gap_eV": 0.83, "density_g_per_cm3": 3.85, "volume_Å3_per_atom": 17.29, "magnetic_order": "ferrimagnetic", "kind_of_order_is_decided_in_this_method": false, "net_moment_μB_per_formula_unit": 1.5, "dimensions_of_bonding": 3, "is_polar": false, "nearest_neighbours_Å": {"Cr–S": 2.37}, "neighbours": {"Cr1 and Cr2": "6 S at 2.41 Å [CrS₆ octahedron]", "Cr3 and Cr4": "6 S at 2.37 to 2.43 Å and 1 Cr at 2.89 to 3.03 Å [CrS₆ octahedron, angles 85 to 98°]", "Cr5": "6 S (3 at 2.40 and 3 at 2.42 Å) and 2 Cr at 2.89 and 3.03 Å [CrS₆ octahedron, angles 85 to 94°]", "S1 and S2": "4 Cr at 2.37 to 2.43 Å"}, "lowest_mixture_of_other_formulas": [{"formula": "Cr19S30", "space_group": "P-1", "share_of_atoms": 0.7, "formation_energy_eV_per_atom": -0.981, "structure_is_from": "the Materials Project"}, {"formula": "Cr3S4", "space_group": "C2/m", "share_of_atoms": 0.3, "formation_energy_eV_per_atom": -1.019, "structure_is_from": "the Materials Project"}], "energy_above_that_mixture_meV_per_atom": -50}, "measured": ["Measured at an unlisted temperature, in space group P-31c: a = 5.939 Å and c = 11.192 Å (Jellinek, Acta Crystallographica, 1957; COD 9007440). The relaxed volume is 1.1% larger. Only the cell is compared, since that entry's coordinates are uncertain. The relaxed crystal is less symmetric than the measured one: its cell's shape differs by strains of up to 0.3%.", "Measured on Cr2S3 (phase not stated): band gap 0.9 eV.", "Measured on Cr2S3 (R-3): band gap 0.98 eV (powder, UV-Vis absorption).", "Measured on Cr2S3 (phase not stated): cohesive energy 4.05 eV per atom (heats of formation).", "Measured on Cr2S3 (rhombohedral, R-3): density 3.77 g/cm³.", "Measured on Cr2S3 (phase not stated): density 3.77 g/cm³ (292 K).", "Measured on Cr2S3 (phase not stated): formation enthalpy -110 kcal/mol (298 K).", "Measured on Cr2S3 (phase not stated): formation enthalpy -432.3 kJ/mol (298.15 K)."], "notes_on_the_results": {"notes": ["The crystal's relaxation began in space group P3 with 20 atoms in the primitive cell, and ended within 0.03 Å of the higher symmetry of space group P-3.", "Through their 6 S, Cr1 and Cr2 each share edges with 6 Cr, and corners with 6 Cr (Cr–S–Cr 134 to 135°). Through their 6 S, Cr3 and Cr4 each share a face with 1 Cr, edges with 6 Cr, and corners with 3 Cr (Cr–S–Cr 131°). Through its 6 S, Cr5 shares faces with 2 Cr, and corners with 12 Cr (Cr–S–Cr 131 to 135°).", "Another structure of this formula, a measured one (COD 9007441) in space group R-3, lies 1 meV per atom below the crystal, which counts as a tie, and has nearly the same volume.", "The magnetic order is undecided, since the lowest states are too close to rank with confidence.", "Against the structure on which the magnetic orders were first compared, the lowest one's relaxation strains the crystal by up to 1.1% and shifts atoms by up to 0.08 Å.", "The band gap is direct, at Γ. Both edges of the gap belong to the majority spin.", "Without a U, the gap in r²SCAN of a compound with moments on an open d shell can be several times too narrow."]}, "run_times": {"relaxation_and_ground_state": ["The learned potential PET-OMat, first guess at the structure, which DFT may not use (20 atoms): 7 s on 4 vCPUs (Intel Xeon).", "r²SCAN single point, 14 runs (20 atoms): from 13 s (75 k-points, light settings) to 47 s (75 k-points, spin-polarised, light settings) on 4 vCPUs (Intel Xeon), summing to 6.3 min.", "r²SCAN single point, 47 runs (spin-polarised): from 5 s (20 atoms, 75 k-points, light settings) to 44 s (20 atoms, 144 k-points) on 16 vCPUs, summing to 9.9 min.", "r²SCAN relaxation, 8 runs (spin-polarised): from 14 s (20 atoms, 75 k-points, 6 steps) to 97 s (40 atoms, 36 k-points, 7 steps) on 16 vCPUs, summing to 5.5 min.", "r²SCAN single point with band energies, 2 runs (20 atoms, 144 k-points, spin-polarised): 42 s (bands at 22 k-points) and 49 s (bands at 68 k-points) on 16 vCPUs (Intel Xeon).", "Together these used 4.9 vCPU-hours."]}}